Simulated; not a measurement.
{"formula": "Ni2BiS", "space_group": "Pmma", "property": "optical response and colour of a metal", "method": {"name": "r²SCAN+rVV10", "program": "dft", "known_error": "In our tests on 21 metals, its reflectance near 633 nm missed the measured one by 4 percentage points in the median, but by 19 to 28 in copper, TiN and AuAl₂, and in an earlier test by 38 in VN."}, "notes": ["The spectrum is that of independent particles, without local fields or spin–orbit coupling. The free electrons' damping isn't calculated, but taken as 0.1 eV. The transitions between bands are smeared by 0.1 eV, and their lifetimes, which would smooth peaks and dips, are left out.", "A reflectance is a flat surface's at normal incidence, and the colour is that of its mirror reflection in daylight. They and ε are means over polarisations. The film is free-standing and has that mean ε, and the sunlight is AM1.5G. The sphere is far smaller than the wavelength, and a value for a range is a mean over photon energy.", "Local fields would change ε most for light polarised perpendicular to its layers.", "The lowest plasmon is taken as the first energy at which ε₁ rises through zero with an ε₂ under 2, or under 5 if that zero is sharp. The strongest peak of energy loss can lie far higher. Over 8 eV ε₁ often grazes zero, so the plasmon can be many eV wide, and another zero could have counted. Its energy hasn't been tested against measurement."], "values": {"unscreened_plasma_energy_of_free_electrons_eV": 3.32, "least_unscreened_plasma_energy_over_polarisations_eV": 2.05, "polarisation_of_plasmon_and_onset": "along b", "lowest_plasmon_eV": 19.73, "interband_onset_eV": null, "reflectance_percent": {"450 nm": 39, "550 nm": 46, "633 nm": 45, "650 nm": 46}, "permittivity_at_633_nm": {"ε1": 2.5, "ε2": 15}, "interband_ε2": {"0.5 eV": 38, "0.75 eV": 25, "1 eV": 16, "1.25 eV": 17, "1.5 eV": 16, "2 eV": 14, "3 eV": 10, "5 eV": 7.7}, "colour_CIELAB": {"L*": 73, "a*": -3, "b*": 6, "C*": 7}, "sunlight_absorbed_by_an_opaque_piece_percent": 51, "daylight_through_a_10_nm_film_percent": 30, "width_of_hyperbolic_range_eV": 0.27, "absorption_of_a_small_sphere_in_water_um2_per_um3": {"400 to 700 nm": 17, "700 to 1350 nm": 6.6}, "mean_interband_ε2_from_800_to_2500_nm": 20}, "structure": {"cell": {"a": 5.399, "b": 3.942, "c": 6.594}, "sites": [["Ni", "2a", 0, 0, 0], ["Ni", "2f", 0.25, 0.5, 0.1301], ["Bi", "2f", 0.25, 0.5, 0.7432], ["S", "2e", 0.25, 0, 0.2691]], "relaxed_in": "r²SCAN+rVV10", "starting_structure": "a calculated one from the Alexandria database"}, "ground_state": {"method": "r²SCAN+rVV10", "program": "dft", "energy_above_hull_meV_per_atom": 48, "magnetic_order": "none"}, "notes_on_the_results": {"notes": ["The free electrons' plasma energy is 3.32 eV (2.6 along a, 4.7 along b and 2.0 along c). The plasmon is given for light polarised along b, where the crystal conducts best. That polarisation's ε₁ first rises through zero at 1.56 eV, but with an ε₂ of 12 that is too damped to count as a plasmon. The lowest zero that is sharp, or has little loss, is the plasmon at 19.73 eV.", "For light polarised along b, the ε₂ of the transitions between bands is already over 1 at 0.3 eV, the lowest energy that is looked at, so no onset is given. A clear window, in which it stays under 1 just above the plasmon, is looked for only where the plasmon lies under 5 eV.", "At 633 nm, by axis, ε is 1.6 + 22i along a, 1.8 + 13i along b and 4.2 + 9.3i along c. Depending on the polarisation, it reflects 54% along a, 45% along b and 35% along c, a contrast of 19 points.", "The absorption of a small sphere of it in water has no strong, clear peak between 0.5 and 5 eV, but rises to 67 μm² per μm³ by 5 eV. The sphere's plasmon needs ε₁ near −3.5 and a small ε₂.", "From 0.73 eV to 1.00 eV the crystal is hyperbolic: ε₁ is negative for one polarisation and positive for another, and in both larger in size than ε₂. The loss matters least at 0.88 eV, where ε is −3.1 + 23i along a, −28 + 22i along b and 16 + 13i along c. Its lower end is set by the positive ε₁, and just beyond it ε is 13 + 13i along c. Its upper end is set by the positive ε₁, and just beyond it ε is 17 + 17i along c."]}, "run_times": {"this_property": ["r²SCAN+rVV10 single point with independent-particle optics (8 atoms, 420 k-points, 62 empty bands): 41 min on 4 vCPUs (AMD EPYC)."]}}